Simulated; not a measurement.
{"formula": "Sc4Mg3Co", "space_group": "P4/mmm", "property": "relaxed structure and formation energy", "method": {"name": "r²SCAN", "program": "dft", "known_error": "On magnetic metals in our tests, it missed measured formation enthalpies by 0.08 eV per atom and volumes by 2% on average. Its competing phases and elements may have used one too. Put on one zero, their energies agreed within 0.13 meV per atom in nine of ten, but about one magnetic run in fifty ended in another state."}, "notes": ["A learned potential took the relaxation's first steps, and DFT finished it. No distortion of lower symmetry was looked for, except any that an order of spins or orbitals brings, so the crystal may be unstable against one.", "The hull is built from a list of measured and predicted phases of these elements, in the same method. Most of those were relaxed by a learned potential and then loosely by DFT, which in a few left the potential's cell as it was.", "In our tests the cohesive energies of 22 transition metals missed by 0.4 eV per atom on average, and a compound carries its elements' errors in proportion.", "The states at the Fermi level are averaged over about 0.1 eV.", "A label such as Sc1 counts that element's sites, in the structure's order.", "The formation energy is relative to hcp Sc (ferromagnetic in r²SCAN, unlike the real metal; the moments lower that metal by about 40 meV per Sc atom), hcp Mg and ferromagnetic fcc Co (lower in r²SCAN than its usual form).", "Our list of phases has no other structure of this formula, so none was compared.", "r²SCAN puts the magnetic metals Cr, Fe and Co too low in energy beside many of their compounds, so one that has been made can seem unstable, most of all where that element is among its competing phases. In our tests, the formation energies of CoSb, Co₂P, Zr₂Co, HfCo₂, FeGe, FeSi and Cr₃Si lay about 0.1 to 0.2 eV per atom above measured ones, but those of Pt's alloys with Cr or Fe (CrPt₃, FePt, FePt₃ and Fe₃Pt) lay about as far below.", "r²SCAN can give a metal moments that are too large, or that the real one lacks, and can choose the wrong order."], "caution": "Some of these results are doubtful; see the notes after them.", "values": {"formation_energy_eV_per_atom": -0.12, "energy_above_hull_meV_per_atom": 13, "cohesive_energy_eV_per_atom": 3.37, "band_gap_eV": 0.0, "states_at_fermi_level_per_eV_per_atom": 0.57, "unenhanced_sommerfeld_coefficient_mJ_per_K2_per_mol_of_atoms": 1.34, "density_g_per_cm3": 3.01, "volume_Å3_per_atom": 21.52, "magnetic_order": "ferromagnetic", "kind_of_order_is_decided_in_this_method": false, "net_moment_μB_per_formula_unit": 0.94, "dimensions_of_bonding": 3, "is_polar": false, "nearest_neighbours_Å": {"Sc–Co": 2.73, "Sc–Mg": 3.18}, "neighbours": {"Sc1": "8 Mg (4 at 3.18 and 4 at 3.21 Å) and 4 Sc at 3.22 Å [cuboctahedron]", "Sc2": "4 Co at 2.73 Å, 5 Sc (1 at 3.01 and 4 at 3.22 Å) and 4 Mg at 3.26 Å", "Mg1": "8 Sc at 3.21 Å and 4 Mg at 3.22 Å [cuboctahedron]", "Mg2": "8 Sc (4 at 3.18 and 4 at 3.26 Å) and 4 Mg at 3.22 Å [cuboctahedron]", "Co": "8 Sc at 2.73 Å [cube]"}, "shortest_distances_of_other_pairs_Å": {"Co–Co": 3.22, "Mg–Co": 3.83}, "lowest_mixture_of_other_formulas": [{"formula": "ScMg", "space_group": "Pm-3m", "share_of_atoms": 0.5, "formation_energy_eV_per_atom": -0.039, "structure_is_from": "the Materials Project"}, {"formula": "Sc2MgCo", "space_group": "P4/mmm", "share_of_atoms": 0.5, "formation_energy_eV_per_atom": -0.228, "structure_is_by_analogy": true}], "energy_above_that_mixture_meV_per_atom": 13}, "structure": {"cell": {"a": 3.215, "c": 16.656}, "sites": [["Sc", "2g", 0, 0, 0.1361], ["Sc", "2g", 0, 0, 0.4098], ["Mg", "1c", 0.5, 0.5, 0], ["Mg", "2h", 0.5, 0.5, 0.2699], ["Co", "1d", 0.5, 0.5, 0.5]], "relaxed_in": "r²SCAN", "before_relaxation": {"source": "a calculated one from the Alexandria database", "space_group": "P4/mmm", "cell": {"a": 3.212, "c": 16.564}, "sites": [["Sc", "2g", 0, 0, 0.1358], ["Sc", "2g", 0, 0, 0.4094], ["Mg", "1c", 0.5, 0.5, 0], ["Mg", "2h", 0.5, 0.5, 0.2688], ["Co", "1d", 0.5, 0.5, 0.5]]}}, "notes_on_the_results": {"notes": ["The relaxed crystal is itself among the listed phases, one from Alexandria.", "The magnetic order is undecided, since the lowest states are too close to rank with confidence."]}, "run_times": {"relaxation_and_ground_state": ["The learned potential PET-OMat, first guess at the structure, which DFT may not use (8 atoms): 9 s on 4 vCPUs (Intel Xeon).", "r²SCAN single point, 6 runs (8 atoms): from 8 s (50 k-points, spin-polarised) to 29 s (484 k-points, spin-polarised) on 4 vCPUs (AMD EPYC), summing to 1.8 min.", "r²SCAN single point, 11 runs (spin-polarised): from 11 s (16 atoms, 144 k-points, light settings) to 77 s (32 atoms, 242 k-points) on 16 vCPUs (AMD EPYC), summing to 5.2 min.", "r²SCAN relaxation (8 atoms, 288 k-points, spin-polarised, 5 steps): 21 s on 16 vCPUs (AMD EPYC).", "r²SCAN single point with band energies (8 atoms, 968 k-points, bands at 145 k-points, spin-polarised): 23 s on 16 vCPUs (AMD EPYC).", "Together these used 1.7 vCPU-hours."]}}